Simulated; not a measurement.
{"formula": "W2SeS3", "space_group": "Pm", "property": "point defect", "of": {"defect": "S on W's site", "site": ["W", "1b", 0.4943, 0.5, 0.9994]}, "method": {"name": "HSE06 supercell at one k-point, with the atoms held where r²SCAN+rVV10 left them after a search in PBEsol, and corrected for its size", "program": "VASP 6.6.1, with our DFT code for the band gap and the permittivities, our DFT code for the step to the valence-band top, and pydefect 0.10.1 for the correction", "known_error": "This sort of defect wasn't checked systematically, but donors' levels deeper than 0.1 eV were 0.3 eV from measured ones on average, and anion vacancies' 0.5 eV. Any check of this hybrid's levels against measurement, here or in the notes, used r²SCAN's step from the supercell's highest filled level to the valence-band top. None was repeated with the hybrid's own step, which is used here. That step is calculated in our DFT code, and is taken to be the same in VASP."}, "notes": ["Charges from +2 to −4 were calculated, in a supercell of 48 atoms whose images lie 9.7 Å apart. There, at one mean-value k-point, away from Γ, VASP relaxed 28 defect structures with PBEsol, and then, with r²SCAN+rVV10, the best at each charge that the defect held. A relaxation stops, often at its first step in the second functional, once it is predicted to gain under 4 meV more in the first or 8 meV in the second, and that gain is counted. One that runs out of steps may have up to 50 meV left. The size correction (after Kumagai and Oba) uses a static permittivity of 5.7 to 13.7 by axis. Of two sites it is on the one that is lowest at a charge of +2, by 0.02 eV in PBEsol. Its other charges were started only there, and on another site its levels may differ.", "Only the nearest neighbours are listed, so longer bonds may be left out.", "The remaining notes are on the crystal's structure and ground state.", "The gap in r²SCAN+rVV10 is typically 20 to 30% too narrow, by our tests.", "With spin–orbit coupling a gap in r²SCAN+rVV10 is usually too narrow, so it needn't be nearer the real one than the gap without."], "caution": "Some of these results are doubtful; see the notes after them.", "values": {"host_band_gap_eV": 1.54, "stable_charges": [0, -1, -2], "transition_levels": [{"charges": "0/-1", "above_valence_band_eV": 0.77, "below_conduction_band_eV": 0.76}, {"charges": "-1/-2", "above_valence_band_eV": 1.31, "below_conduction_band_eV": 0.23}]}, "structure": {"cell": {"a": 5.544, "b": 3.204, "c": 7.343, "beta": 120.31}, "sites": [["W", "1a", 0, 0, 0], ["W", "1b", 0.4943, 0.5, 0.9994], ["Se", "1a", 0.8442, 0, 0.2696], ["S", "1a", 0.5032, 0, 0.758], ["S", "1b", -0.0016, 0.5, 0.7539], ["S", "1b", 0.3274, 0.5, 0.2443]], "relaxed_in": "r²SCAN+rVV10", "starting_structure": "a calculated one from the Open Quantum Materials Database"}, "ground_state": {"method": "r²SCAN+rVV10", "program": "our DFT code", "energy_above_hull_meV_per_atom": 3, "magnetic_order": "none"}, "notes_on_the_results": {"notes": ["VASP then ran HSE06 on five of the defect's structures and on the perfect cell, with the atoms held. Those are the states that were stable in r²SCAN or might become so, and the hybrid hasn't tested any other charge. The valence-band top is the perfect cell's highest level, moved by HSE06's own step from its k-point to the true top, and the gap of 1.5 eV is HSE06's by our DFT code. These values leave out spin–orbit coupling, which narrows the ground state's gap by 0.13 eV. The step from the perfect cell's highest filled level to the valence-band top is 0.48 eV, by two HSE06 runs in our DFT code on r²SCAN+rVV10's structures: the perfect supercell at its one k-point, and the crystal's own cell on a k-mesh. Having only one k-point shifts that level, usually downwards through the exact exchange, and counting the step from it cancels that error.", "As the Fermi level rises through the gap, the defect's charge goes from 0 to −1, then −2. (0/−1) lies 0.77 eV above the valence-band top and 0.76 eV below the conduction-band bottom. (−1/−2) lies 1.31 eV above the valence-band top and 0.23 eV below the conduction-band bottom. No positive state was found to be stable in the gap (though the crossing (+1/0) lies only 0.15 eV inside the valence band).", "Counting from the valence-band top, the study from r²SCAN+rVV10's energies, in the same gap, has (0/−1) at 0.77 eV; (−1/−2) at 1.25 eV.", "At a charge of 0, it has 3 S at 2.28 to 2.35 Å, 1 Se at 2.43 Å and 2 W at 2.61 Å, where W had 4 S at 2.41 Å and 2 Se at 2.53 Å (of which 1 Se is now 3.19 Å away and 1 S is now 3.06 Å away), and lies 0.8 Å off the site. At a charge of −1, with one unpaired electron and 65% of the atoms' spin on two W, it has 3 S at 2.29 to 2.34 Å, 1 Se at 2.43 Å and 2 W at 2.61 Å, where W had 4 S at 2.41 Å and 2 Se at 2.53 Å (of which 1 Se is now 3.19 Å away and 1 S is now 3.06 Å away), and lies 0.8 Å off the site. At a charge of −2, it has 3 S at 2.32 Å, 1 Se at 2.45 Å and 2 W at 2.60 Å, where W had 4 S at 2.41 Å and 2 Se at 2.53 Å (of which 1 Se is now 3.18 Å away and 1 S is now 3.11 Å away), and lies 0.8 Å off the site.", "That near the conduction-band bottom, and at so high a charge, (−1/−2) may not lie in the gap at all, given the error of the correction for the cell's size.", "The remaining notes are on the crystal's structure and ground state.", "The crystal's relaxation moved far from the starting structure."]}, "run_times": {"this_property": ["Our DFT code, r²SCAN single point, 2 runs (6 atoms): 7 s (72 k-points) and 13 s (320 k-points) on 4 vCPUs (AMD EPYC).", "Our DFT code, r²SCAN single point with band energies, 3 runs (6 atoms): from 6 s (180 k-points, bands at 4 k-points) to 18 s (72 k-points, bands at 165 k-points) on 4 vCPUs (AMD EPYC), summing to 33 s.", "Our DFT code, HSE06 single point with band energies (6 atoms, 144 k-points, bands at 3 k-points): 67 s on 16 vCPUs (AMD EPYC).", "Our DFT code, r²SCAN DFPT Γ-point phonons, permittivity and Born charges with their ground state (6 atoms, 140 k-points, further k-points of its own for the field's response): 30 s on 16 vCPUs (AMD EPYC).", "pydefect, finite-size charge corrections, 32 runs: 1 to 3 s each on 4 vCPUs, summing to 68 s.", "Our DFT code, HSE06 single point of the perfect supercell for the step to the valence-band top (48 atoms, 1 k-point): 17 s on 16 vCPUs (Intel Xeon).", "Our DFT code, HSE06 single point with band edges for the step to the valence-band top (6 atoms, 192 k-points): 16 s on 16 vCPUs (Intel Xeon).", "Its runs, timed or not, include those on the perfect crystal, and the semilocal search for the defect's structures."]}}